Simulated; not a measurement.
{"formula": "Na4Pa3NpN8", "space_group": "R-3m", "property": "refractive index and optical absorption", "method": {"name": "r²SCAN by independent particles, moved to HSE06's gap, without excitons, local fields, phonons or spin–orbit coupling", "program": "dft", "known_error": "We have no test on magnets, and in our tests on 54 other crystals with direct gaps over 1.2 eV, it missed the refractive index measured below the gap by 3% on average."}, "notes": ["Spin–orbit coupling, which is left out, splits a partly filled f shell, and may change the gap and this spectrum markedly.", "The onsets share the error of HSE06's gap. We have no test on such magnets, and in our tests on four magnetic dioxides of actinides HSE06 missed the measured gap by 0.3 eV on average.", "Coordinates of k are in the reciprocal axes of the conventional cell.", "The remaining notes are on the crystal's structure and ground state.", "Few compounds of Pa have been made, so a missing competing phase is likelier than usual.", "A partly filled 5f shell has several states in r²SCAN, and a calculation can end in one that is up to 0.1 eV per atom above the lowest, with another gap and another ranking of the magnetic orders.", "The ground state's moments on neptunium are the spins alone, without the orbital moments that spin–orbit coupling brings. The real moments on neptunium, and their order, may be quite different, or they may vanish.", "r²SCAN puts the filled 5f levels of neptunium too high and the empty ones too low, so the real gap may be much wider than r²SCAN's.", "With spin–orbit coupling a gap in r²SCAN is usually too narrow, so it needn't be nearer the real one than the gap without.", "r²SCAN can choose the wrong magnetic order, or give one to a crystal that really has none."], "caution": "Some of these results are doubtful; see the notes after them.", "values": {"refractive_index_at_long_wavelengths": 2.43, "electronic_permittivity": 5.92, "refractive_index_at_589_nm": 2.58, "refractive_index_at_589_nm_by_polarisation": {"across c": 2.73, "along c": 2.23}, "birefringence_at_long_wavelengths": 0.467, "birefringence_at_589_nm": 0.533, "abbe_number": null, "onset_of_direct_absorption_at_1_per_μm_eV": 2.39, "onset_above_band_gap_eV": 0.2, "onset_of_direct_absorption_at_10_per_μm_eV": 3.39, "direct_absorption_at_589_nm_per_μm": 0, "efficiency_of_an_ideal_solar_cell_0.5_μm_thick_by_direct_absorption_percent": 10.9}, "structure": {"cell": {"a": 7.116, "c": 16.859}, "sites": [["Na", "3a", 0, 0, 0], ["Na", "9e", 0.5, 0, 0], ["Pa", "9d", 0.5, 0, 0.5], ["Np", "3b", 0, 0, 0.5], ["N", "6c", 0, 0, 0.2279], ["N", "18h", 0.1651, 0.8349, 0.5611]], "relaxed_in": "r²SCAN", "starting_structure": "a calculated one from the Alexandria database"}, "ground_state": {"method": "r²SCAN", "program": "dft", "energy_above_hull_meV_per_atom": 19, "magnetic_order": "ferromagnetic", "kind_of_order_is_decided_in_this_method": false}, "notes_on_the_results": {"notes": ["Every transition is moved up by 1.27 eV, which makes the least direct gap 2.18 eV, as in HSE06. That is also its band gap. The calculated cell is nearly 4 copies of a smaller one, whose bands it folds together, so the least direct gap here may be an indirect gap of that smaller cell.", "The transition across r²SCAN's least direct gap, at the zone-boundary point k = (0, 0, 1.5) in this cell's folded zone, is forbidden or nearly so: its Kane energy 2|p|²/m is under 0.01 eV. The first transition at that point whose mean Kane energy is 1 eV or more lies 2.47 eV higher.", "Some polarisation reaches 1 per μm at 2.37 eV, and at 2.45 eV all of them do, a spread of 0.08 eV. By axis, it is first reached at 2.41 eV across c and 2.37 eV along c. In between, the strongest absorption falls back to 1.8 per μm, at 2.42 eV.", "Up to 9 eV, the mean ε₂, smoothed by 0.1 eV, has peaks of 0.41 at 2.8 eV and 7.7 at 5.5 eV.", "The mean index rises by 0.0897 from 656 to 486 nm, for an Abbe number of 17.6, which doesn't count, since the crystal absorbs at or near those wavelengths.", "Sunlight (AM1.5G) offers 10.9 mA/cm² above the band gap of 2.18 eV, of which a film 500 nm thick on a mirror, with no reflection at its front, absorbs 6.4. With only the radiative loss of a perfect absorber with that gap, a film's efficiency would be 10.9%. That is as uncertain as the absorption near the edge.", "The shift exceeds the gap that it corrects, so the strength of the absorption near the edge is uncertain. Where that absorption is strong, the index is uncertain too, even at long wavelengths. In a magnet one shift for all transitions is crude, and those within an ion's own shell, which colour many such crystals, are missing. Its magnetic order, with its orbitals, has less symmetry than the given structure, and so adds to any difference between polarisations. Domains, or warmth, would average that part out. With Pa and Np, spin–orbit coupling could lower the edge by anything from almost nothing to about 1.2 eV, and no value from this spectrum is corrected for that. If p, d or f levels of Pa and Np form a band edge, spin–orbit coupling mixes them, which can brighten a weak or forbidden transition, though not one that parity forbids, and can shrink the spread between polarisations. r²SCAN misplaces the f levels of Pa and Np, so the transitions from or to them are unreliable.", "The order of its spins splits polarisations that the given structure makes alike, so the spread of the onsets is unsure, and the birefringence may owe something to that order.", "The remaining notes are on the crystal's structure and ground state.", "A distortion to a lower symmetry strains the crystal by up to 1.0% and shifts atoms by up to 0.07 Å, which is averaged out in the structure that is given."]}, "run_times": {"this_property": ["HSE06 single point with band energies, 2 runs (16 atoms, 3×3×3 k-mesh, bands at 5 k-points, spin-polarised): 5.1 to 5.2 min each on 16 vCPUs (Intel Xeon).", "PBEsol+U single point, 2 runs (16 atoms, 12 k-points, spin-polarised): 12 to 46 s each on 4 vCPUs (Intel Xeon).", "PBEsol+U search for the lowest filling of the orbitals (16 atoms, 12 k-points, spin-polarised, light settings): 42 s on 4 vCPUs (Intel Xeon).", "r²SCAN single point with independent-particle optics, 2 runs (16 atoms, 162 k-points, spin-polarised): 83 s (1 k-point for the optics, 70 empty bands) and 20 min (100 empty bands, k·p interpolation between the k-points) on 16 vCPUs (Intel Xeon).", "Together these used 8.6 vCPU-hours."]}}